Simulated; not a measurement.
{"formula": "Sb2TeSe2", "space_group": "R3m", "property": "orbital make-up of the electronic states", "method": {"name": "r²SCAN+rVV10, with Löwdin's projections of the states", "program": "our DFT code", "known_error": "In our tests on 61 crystals, our DFT code and VASP agreed within 0.05 eV on a centre and 1 point on a share nine times in ten, but another choice of orbitals often changes a share by 10 to 60% of itself, and typically moves a centre by 0.1 eV, or by 0.3 for an early metal's d and 0.7 for a metal's p."}, "notes": ["Our DFT code projects the states on free atoms' orbitals, made orthogonal by Löwdin's method, and our own script averages over energy, so counts and shares are approximate.", "A shell's centre is the mean energy of the middle 80% of its filled states, over all its element's atoms, and its marks are the means around their 10% and 90% points. Its count includes its share of the bonds, so a formally empty shell has one too.", "Energies are from the valence-band top, and states are counted down to −17 eV. A shell may have gaps between its marks, so its centre is a mean and needn't be a level. Weight in a distant band can pull a mark far out, and the centre too.", "The shares of the highest filled and the lowest empty state are means over any states that are degenerate with them. Those within 0.3 eV can differ, since a flatter band nearby can outweigh that state.", "The rest of the states lies in shells that aren't named, such as most elements' outer s, or in no orbital, as between the atoms.", "These states are calculated without spin–orbit coupling, which would split Sb 5p, Se 4p and Te 5p, and could mix or swap the make-up of the band edges.", "The remaining notes are on the crystal's structure and ground state.", "The ground state's two gaps alone don't show whether spin–orbit coupling has inverted the bands.", "Without spin–orbit coupling, a narrow gap in r²SCAN+rVV10 of a compound of Sb, Te, Hg or Tl can be too wide as well as too narrow.", "With spin–orbit coupling a gap in r²SCAN+rVV10 is usually too narrow, unless the bands are inverted, so it needn't be nearer the real one than the gap without."], "caution": "The crystal's structure or ground state is in some doubt; see the notes after the results.", "structure": {"cell": {"a": 4.116, "c": 29.681}, "sites": [["Sb", "3a", 0, 0, 0], ["Sb", "3a", 0, 0, 0.2097], ["Te", "3a", 0, 0, 0.3928], ["Se", "3a", 0, 0, 0.6041], ["Se", "3a", 0, 0, 0.8258]], "relaxed_in": "r²SCAN+rVV10", "starting_structure": "a calculated one from the Materials Project"}, "values": {"filled_shells": {"Sb 5s": {"electrons_per_atom": 1.9, "centre_eV": -8.71, "lower_mark_eV": -12.7, "upper_mark_eV": -1.5}, "Sb 5p": {"electrons_per_atom": 2.6, "centre_eV": null, "lower_mark_eV": null, "upper_mark_eV": -2.0}, "Te 5s": {"electrons_per_atom": 1.9, "centre_eV": -11.19, "lower_mark_eV": -12.6, "upper_mark_eV": -6.9}, "Te 5p": {"electrons_per_atom": 4.2, "centre_eV": -2.73, "lower_mark_eV": -6.0, "upper_mark_eV": -0.8}, "Se 4p": {"electrons_per_atom": 4.5, "centre_eV": -2.98, "lower_mark_eV": -6.3, "upper_mark_eV": -0.8}}, "shares_within_0.3_eV_of_the_valence_band_top_percent": {"Se 4p": 46, "Te 5p": 23, "Sb 5s": 16, "Sb 5p": 10, "Te 5s": 1, "the rest": 4}, "shares_within_0.3_eV_of_the_conduction_band_bottom_percent": {"Sb 5p": 58, "Te 5p": 16, "Se 4p": 10, "Sb 5s": 3, "Te 5s": 1, "the rest": 11}, "shares_of_the_highest_filled_state_percent": {"Se 4p": 35, "Sb 5p": 29, "Te 5p": 13, "Sb 5s": 13, "Te 5s": 2, "the rest": 9}, "shares_of_the_lowest_empty_state_percent": {"Sb 5p": 43, "Te 5p": 23, "Sb 5s": 10, "Se 4p": 10, "Te 5s": 3, "the rest": 12}}, "ground_state": {"method": "r²SCAN+rVV10", "program": "our DFT code", "energy_above_hull_meV_per_atom": 9, "magnetic_order": "none"}, "notes_on_the_results": {"notes": ["Part of Sb 5p lies far down, among the s bands, which pull its lower mark down to −10.6 eV, and can pull its centre too, which comes out at −4.22 eV, so neither is given as a value.", "The remaining notes are on the crystal's structure and ground state.", "Learned potentials relaxed some other structures of this formula and put them higher, and DFT didn't calculate them, so one may still be lower."]}, "run_times": {"this_property": ["Our DFT code, r²SCAN+rVV10 single point with density of states (5 atoms, 8×8×8 k-mesh, 16×16×16 k-mesh for the density of states): 31 s on 16 vCPUs (AMD EPYC)."]}}